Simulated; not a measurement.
{"material": "Hf0.5Zr0.5O2 with C on 3.12% of the anion sites and compensating vacancies on 3.12% of the O sites, stress-free", "wanted": "its permittivity, stiffness and piezoelectric constants", "series": ["Hf0.5Zr0.5O2 with n C on anion sites and n anion vacancies, in a cell of 32 formula units, stress-free: the number n changes", "Fluorite oxides with 2 C on anion sites and 2 anion vacancies, in a cell of 32 formula units, stress-free: the host changes"], "method": "Plane-wave PAW DFT in our DFT code, at 0 K, in a neutral periodic cell of 32 formula units, Hf16Zr16C2O60, with a smooth cutoff centred at 570 eV (510 in HSE06). Structures were searched with the learned potential PET-MAD, and relaxed on the forces of r²SCAN+rVV10. The cations are in one fixed quasi-random arrangement. Vacancies and guest anions are on the lowest sites that a search of each stress-free phase found. The search for the tetragonal phase leans against forms in which Hf and Zr lose their eighth bond, so such a form can lie lower. The cell's edges are relaxed and its angles held, but for the monoclinic one. Values in r²SCAN, PBEsol, LDA and HSE06 are each relaxed again in that functional, on its own lattice. Gaps are between the last filled and the first empty level on four k-points that include Γ, after a search for lower electronic states. Optical permittivities and Born charges are by perturbation theory, on k-points that our DFT code refines. The ions' harmonic response, the stiffness and the Berry phases are by finite differences on the k-point (¼, ¼, ¼), and in HSE06 on those four points.", "definitions": "Permittivities are relative and at fixed strain, stiffnesses are at fixed field, and piezoelectric constants are the proper ones. All are those of one domain, with no part from moving walls, hopping defects or a change of phase. Axes 1, 2 and 3 are x, y and z, which lie along or near each cell's a, b and c. In the polar phase a is the long axis, and c points along the polarisation as counted from the fluorite structure. The tetragonal phase has a cell like the fluorite's, and its fourfold axis is that of its largest shift, which is usually a. d33f is along c, with the plane across it clamped. A mean is a third of the trace. The effective polar frequency is that at which one vibration with all the Born charges' strength would give the ions' part of the permittivity. The shifts are means along axis 3, for a field or a strain along it, and linearity is tested only there. Coordinations are Hoppe's effective ones.", "known_errors": ["Mean errors of r²SCAN+rVV10 against measurements at room temperature, with marks that were set beforehand: monoclinic and polar fluorites' static permittivity, 17% on 4 values (mark 25%); bulk yttria-stabilised zirconia's static permittivity, 21% on 4 values (mark 20%) and 44% on 1 change with doping, which misses; doped tetragonal and cubic films' static permittivity, 41% on 6 values (mark 25%), which misses; yttria-stabilised zirconia's optical permittivity, 9% on 1 value (mark 10%).", "For HfO2 and its alloys alone, the sizes were off by these amounts: static permittivity −31 to +145% (8 values).", "For ZrO2 and its alloys alone, the sizes were off by these amounts: static permittivity −11 to +27% (6 values); optical permittivity +9% (1 value).", "Laboratories differ by up to about half on these permittivities. Stiffnesses, piezoelectric constants, strained films and uncompensated vacancies weren't checked against measurements.", "Against denser k-meshes, in one or two doped cells, the semilocal permittivities, stiffnesses and e33 moved by 0.2% at most, and the shears' e by under 2%, but the one k-point splits tetragonal HfO2's two equal principal values by up to 6%.", "In 16 polar cells VASP, along our DFT code's patterns of shifts, differed on average by 2.9% in the ions' part of ε33, 3.7% in e33 and 0.6% in C33.", "In 3 doped hafnias, the standard deviation between two or three quasi-random arrangements was 0 to 2% in the monoclinic phase's mean static permittivity, 1 to 5% in the polar one's, 18 to 39% in the tetragonal one's and 7 to 43% in e33.", "In 5 doped zirconias, the standard deviation between two or three quasi-random arrangements was 0 to 1% in the monoclinic phase's mean static permittivity, 1 to 10% in the polar one's, 2 to 7% in the tetragonal one's and 3 to 32% in e33."], "doubts": ["Some of these results are doubtful; see the notes after them."], "phases": {"polar orthorhombic (Pca2₁)": {"mean_static_permittivity": {"r²SCAN+rVV10": 24.4, "r²SCAN": 25.0, "PBEsol": 25.7, "LDA": 24.6, "HSE06": 24.0}, "static_permittivity_11_22_33": {"r²SCAN+rVV10": [21.0, 25.5, 26.6], "r²SCAN": [21.5, 26.4, 27.3], "PBEsol": [22.3, 27.4, 27.5], "LDA": [21.3, 26.1, 26.6], "HSE06": [20.7, 25.2, 26.2]}, "mean_optical_permittivity": {"r²SCAN+rVV10": 5.15, "r²SCAN": 5.12, "PBEsol": 5.62, "LDA": 5.63, "HSE06": 4.77}, "e33_C_per_m2": {"r²SCAN+rVV10": -0.8, "r²SCAN": -0.7, "PBEsol": -0.77, "LDA": -0.87, "HSE06": -0.68}, "e31_C_per_m2": {"r²SCAN+rVV10": -0.88, "r²SCAN": -1.16, "PBEsol": -0.82, "LDA": -0.38, "HSE06": -1.2}, "e32_C_per_m2": {"r²SCAN+rVV10": -1.12, "r²SCAN": -1.13, "PBEsol": -1.06, "LDA": -0.98, "HSE06": -1.08}, "e15_C_per_m2": {"r²SCAN+rVV10": -0.03, "r²SCAN": -0.09, "PBEsol": -0.03, "LDA": 0.07, "HSE06": -0.11}, "e24_C_per_m2": {"r²SCAN+rVV10": 0.85, "r²SCAN": 0.83, "PBEsol": 0.89, "LDA": 0.97, "HSE06": 0.74}, "d33_pm_per_V": {"r²SCAN+rVV10": -0.9, "r²SCAN": -0.4, "PBEsol": -0.9, "LDA": -1.5, "HSE06": -0.4}, "d31_pm_per_V": {"r²SCAN+rVV10": -1.1, "r²SCAN": -2.3, "PBEsol": -1.0, "LDA": 0.6, "HSE06": -2.5}, "d32_pm_per_V": {"r²SCAN+rVV10": -2.0, "r²SCAN": -1.8, "PBEsol": -2.0, "LDA": -2.1, "HSE06": -1.6}, "d15_pm_per_V": {"r²SCAN+rVV10": -0.3, "r²SCAN": -1.1, "PBEsol": -0.3, "LDA": 0.9, "HSE06": -1.4}, "d24_pm_per_V": {"r²SCAN+rVV10": 11.1, "r²SCAN": 10.9, "PBEsol": 12.4, "LDA": 13.2, "HSE06": 9.4}, "d33f_pm_per_V": {"r²SCAN+rVV10": -1.93, "r²SCAN": -1.68, "PBEsol": -1.94, "LDA": -2.08, "HSE06": -1.6}, "C11_C22_C33_GPa": {"r²SCAN+rVV10": [373, 410, 408], "r²SCAN": [356, 405, 406], "PBEsol": [359, 392, 391], "LDA": [388, 414, 411], "HSE06": [355, 414, 414]}, "C23_C13_C12_GPa": {"r²SCAN+rVV10": [139, 119, 147], "r²SCAN": [136, 110, 138], "PBEsol": [136, 118, 144], "LDA": [147, 134, 161], "HSE06": [137, 107, 136]}, "C44_C55_C66_GPa": {"r²SCAN+rVV10": [77, 78, 110], "r²SCAN": [77, 74, 106], "PBEsol": [72, 74, 104], "LDA": [75, 80, 111], "HSE06": [79, 74, 107]}, "Hill_bulk_and_shear_moduli_GPa": {"r²SCAN+rVV10": [222, 102], "r²SCAN": [214, 100], "PBEsol": [215, 96], "LDA": [232, 101], "HSE06": [215, 102]}, "gap_eV": {"r²SCAN+rVV10": 2.59, "r²SCAN": 2.62, "PBEsol": 2.25, "LDA": 2.22, "HSE06": 3.4}, "lattice_constants_A": {"r²SCAN+rVV10": [5.224, 5.066, 5.086], "r²SCAN": [5.241, 5.076, 5.1], "PBEsol": [5.215, 5.059, 5.078], "LDA": [5.168, 5.022, 5.038], "HSE06": [5.23, 5.07, 5.092]}, "what_explains_them_in_r²SCAN+rVV10": {"volume_per_cation_site_A3": 33.65, "density_g_per_cm3": 8.172, "by_element": {"Hf": {"coordination": 6.6, "bond_A": 2.131, "bader_charge_e": 2.69, "mean_born_charge_e": 5.18, "shift_against_O_pm_per_MV_per_cm": 0.86, "shift_against_O_pm_per_percent_of_strain": -0.83}, "Zr": {"coordination": 6.6, "bond_A": 2.15, "bader_charge_e": 2.65, "mean_born_charge_e": 5.27, "shift_against_O_pm_per_MV_per_cm": 0.93, "shift_against_O_pm_per_percent_of_strain": -0.69}, "C": {"coordination": 3.9, "bond_A": 2.168, "bader_charge_e": -1.97, "mean_born_charge_e": -3.43, "shift_against_O_pm_per_MV_per_cm": 0.24, "shift_against_O_pm_per_percent_of_strain": -1.07}, "O": {"coordination": 3.4, "bond_A": 2.139, "bader_charge_e": -1.36, "mean_born_charge_e": -2.67}}, "largest_shear_stress_that_the_held_shape_leaves_GPa": 0.8, "anions'_mean_polar_shift_A": 0.242, "vacancies'_and_guest_anions'_sites": [{"what": "C", "bonded_sites": ["Hf", "Zr", "Zr", "Zr"], "nearest_vacancy_A": 2.5}, {"what": "anion vacancy", "bonded_sites": ["Hf", "Hf", "Zr"], "nearest_vacancy_A": 3.0}, {"what": "C", "bonded_sites": ["Hf", "Hf", "Zr"], "nearest_vacancy_A": 2.7}, {"what": "anion vacancy", "bonded_sites": ["Hf", "Hf", "Zr"], "nearest_vacancy_A": 3.0}], "effective_polar_frequency_per_cm": 301, "ions'_part_of_the_permittivity_33": {"linear": 21.6, "between fields of ±1 MV/cm": 21.6}, "with_the_ions_clamped": {"e33_C_per_m2": 0.57, "C33_GPa": 441}, "ions'_part_of_e33_C_per_m2": {"linear": -1.38, "between strains of ±0.5%": -1.38}}}, "tetragonal (P4₂/nmc)": {"mean_static_permittivity": {"r²SCAN+rVV10": 42.1, "r²SCAN": 45.7, "PBEsol": 45.3, "LDA": 39.1, "HSE06": 42.1}, "static_permittivity's_principal_values": {"r²SCAN+rVV10": [20.4, 48.2, 57.7], "r²SCAN": [21.9, 48.9, 66.4], "PBEsol": [21.8, 51.3, 62.8], "LDA": [21.7, 43.4, 52.3], "HSE06": [21.0, 38.6, 66.7]}, "mean_optical_permittivity": {"r²SCAN+rVV10": 5.2, "r²SCAN": 5.16, "PBEsol": 5.68, "LDA": 5.71, "HSE06": 4.81}, "Hill_bulk_and_shear_moduli_GPa": {"r²SCAN+rVV10": [192, 68]}, "gap_eV": {"r²SCAN+rVV10": 3.07, "r²SCAN": 3.07, "PBEsol": 2.68, "LDA": 2.6, "HSE06": 3.92}, "lattice_constants_A": {"r²SCAN+rVV10": [5.142, 5.081, 5.085], "r²SCAN": [5.165, 5.098, 5.1], "PBEsol": [5.129, 5.073, 5.077], "LDA": [5.071, 5.03, 5.036], "HSE06": [5.152, 5.092, 5.095]}, "share_of_Hf_and_Zr_with_eight_bonds_of_those_that_vacancies_allow": {"r²SCAN+rVV10": 0.92, "r²SCAN": 0.79, "PBEsol": 0.96, "LDA": 0.96, "HSE06": 0.67}, "what_explains_them_in_r²SCAN+rVV10": {"volume_per_cation_site_A3": 33.21, "density_g_per_cm3": 8.279, "by_element": {"Hf": {"coordination": 6.6, "bond_A": 2.138, "bader_charge_e": 2.71, "mean_born_charge_e": 5.29, "shift_against_O_pm_per_MV_per_cm": 2.05}, "Zr": {"coordination": 6.8, "bond_A": 2.172, "bader_charge_e": 2.65, "mean_born_charge_e": 5.32, "shift_against_O_pm_per_MV_per_cm": 2.11}, "O": {"coordination": 3.4, "bond_A": 2.154, "bader_charge_e": -1.36, "mean_born_charge_e": -2.71}, "C": {"coordination": 4.0, "bond_A": 2.162, "bader_charge_e": -1.98, "mean_born_charge_e": -3.53, "shift_against_O_pm_per_MV_per_cm": 1.11}}, "largest_shear_stress_that_the_held_shape_leaves_GPa": 0.4, "anions'_mean_tetragonal_shift_along_a_b_c_A": [0.22, 0.02, 0.0], "vacancies'_and_guest_anions'_sites": [{"what": "C", "bonded_sites": ["Hf", "Zr", "Zr", "Zr"], "nearest_vacancy_A": 2.6}, {"what": "anion vacancy", "bonded_sites": ["Hf", "Hf", "Hf", "Zr"], "nearest_vacancy_A": 5.7}, {"what": "C", "bonded_sites": ["Hf", "Hf", "Zr", "Zr"], "nearest_vacancy_A": 2.6}, {"what": "anion vacancy", "bonded_sites": ["Hf", "Hf", "Hf", "Zr"], "nearest_vacancy_A": 5.7}], "effective_polar_frequency_per_cm": 220, "ions'_part_of_the_permittivity_33": {"linear": 52.2, "between fields of ±1 MV/cm": 52.2}}}, "monoclinic (P2₁/c)": {"mean_static_permittivity": {"r²SCAN+rVV10": 18.5, "r²SCAN": 18.9, "PBEsol": 19.4, "LDA": 18.4, "HSE06": 18.2}, "static_permittivity's_principal_values": {"r²SCAN+rVV10": [16.1, 19.4, 20.0], "r²SCAN": [16.5, 19.8, 20.5], "PBEsol": [16.9, 20.3, 21.1], "LDA": [16.0, 19.3, 20.0], "HSE06": [16.1, 18.9, 19.6]}, "mean_optical_permittivity": {"r²SCAN+rVV10": 4.96, "r²SCAN": 4.93, "PBEsol": 5.39, "LDA": 5.41, "HSE06": 4.59}, "Hill_bulk_and_shear_moduli_GPa": {"r²SCAN+rVV10": [195, 95]}, "gap_eV": {"r²SCAN+rVV10": 2.87, "r²SCAN": 2.88, "PBEsol": 2.54, "LDA": 2.5, "HSE06": 3.69}, "lattice_constants_A": {"r²SCAN+rVV10": [5.296, 5.125, 5.21], "r²SCAN": [5.321, 5.144, 5.214], "PBEsol": [5.294, 5.124, 5.2], "LDA": [5.245, 5.082, 5.164], "HSE06": [5.315, 5.146, 5.202]}, "what_explains_them_in_r²SCAN+rVV10": {"angles_deg": [90.0, 90.0, 99.4], "volume_per_cation_site_A3": 34.88, "density_g_per_cm3": 7.884, "by_element": {"Hf": {"coordination": 6.6, "bond_A": 2.127, "bader_charge_e": 2.7, "mean_born_charge_e": 5.17, "shift_against_O_pm_per_MV_per_cm": 0.52}, "Zr": {"coordination": 6.5, "bond_A": 2.145, "bader_charge_e": 2.62, "mean_born_charge_e": 5.11, "shift_against_O_pm_per_MV_per_cm": 0.54}, "O": {"coordination": 3.4, "bond_A": 2.135, "bader_charge_e": -1.35, "mean_born_charge_e": -2.62}, "C": {"coordination": 3.9, "bond_A": 2.155, "bader_charge_e": -1.94, "mean_born_charge_e": -3.47, "shift_against_O_pm_per_MV_per_cm": 0.05}}, "largest_shear_stress_that_the_held_shape_leaves_GPa": 0.7, "vacancies'_and_guest_anions'_sites": [{"what": "C", "bonded_sites": ["Hf", "Zr", "Zr", "Zr"], "nearest_vacancy_A": 2.5}, {"what": "anion vacancy", "bonded_sites": ["Zr", "Zr", "Zr"], "nearest_vacancy_A": 4.0}, {"what": "C", "bonded_sites": ["Hf", "Zr", "Zr", "Zr"], "nearest_vacancy_A": 2.5}, {"what": "anion vacancy", "bonded_sites": ["Hf", "Hf", "Zr"], "nearest_vacancy_A": 4.0}], "effective_polar_frequency_per_cm": 352, "ions'_part_of_the_permittivity_33": {"linear": 14.5, "between fields of ±1 MV/cm": 14.5}}}}, "changes": {"from": "Hf0.5Zr0.5O2, stress-free", "the polar phase's mean static permittivity": {"r²SCAN+rVV10": 1.5, "r²SCAN": 1.4, "PBEsol": 1.5, "LDA": 1.9, "HSE06": 1.3, "methods_agree_on_the_sign": "yes"}, "the polar phase's e33, in C/m²": {"r²SCAN+rVV10": 0.72, "r²SCAN": 0.67, "PBEsol": 0.67, "LDA": 0.74, "HSE06": 0.67, "methods_agree_on_the_sign": "yes"}, "the polar phase's d33 with its plane clamped, in pm/V": {"r²SCAN+rVV10": 1.95, "r²SCAN": 1.8, "PBEsol": 1.88, "LDA": 2.08, "HSE06": 1.72, "methods_agree_on_the_sign": "yes"}, "the tetragonal phase's mean static permittivity": {"r²SCAN+rVV10": -18.1, "r²SCAN": -31.6, "PBEsol": -18.1, "LDA": -7.1, "HSE06": -20.8, "methods_agree_on_the_sign": "yes"}, "the monoclinic phase's mean static permittivity": {"r²SCAN+rVV10": 0.0, "r²SCAN": 0.1, "PBEsol": 0.0, "LDA": -0.1, "HSE06": 0.1, "methods_agree_on_the_sign": "too close to tell"}}, "r²SCAN+rVV10_structure_of_the_polar_phase": {"cell_A": [[10.448, 0.0, 0.0], [0.0, 10.131, 0.0], [0.0, 0.0, 10.173]], "fractional_positions": {"Hf": "0.9954 0.9831 0.9923; 0.9834 0.9907 0.5061; 0.0177 0.7596 0.2537; 0.9826 0.4954 0.4990; 0.0236 0.2741 0.7477; 0.7324 0.7556 0.4978; 0.7346 0.2571 0.5030; 0.5102 0.7554 0.7480; 0.5177 0.7566 0.2489; 0.4904 0.4931 0.0017; 0.4827 0.4900 0.4966; 0.5180 0.2591 0.7519; 0.2667 0.9895 0.2553; 0.2378 0.7542 0.0009; 0.2322 0.7582 0.5034; 0.2455 0.2541 0.9859", "Zr": "0.0074 0.7610 0.7515; 0.9885 0.4927 0.9984; 0.0058 0.2620 0.2611; 0.7481 0.9862 0.7418; 0.7700 0.9900 0.2505; 0.7432 0.7682 0.9917; 0.7643 0.4918 0.7495; 0.7655 0.4967 0.2457; 0.7406 0.2564 0.0040; 0.4824 0.9903 0.0029; 0.4795 0.9867 0.5046; 0.5159 0.2561 0.2511; 0.2476 0.9970 0.7641; 0.2691 0.4962 0.7483; 0.2646 0.4899 0.2449; 0.2365 0.2531 0.4979", "C": "0.8700 0.8857 0.8685; 0.1153 0.1305 0.8736", "O": "0.8760 0.8515 0.6138; 0.8663 0.8572 0.3742; 0.8879 0.8547 0.1299; 0.9332 0.5853 0.8204; 0.8156 0.5895 0.5688; 0.9328 0.5928 0.3222; 0.8200 0.5925 0.0656; 0.8731 0.3464 0.8724; 0.8828 0.3590 0.6211; 0.8628 0.3577 0.3747; 0.8900 0.3644 0.1262; 0.8277 0.0994 0.5872; 0.9318 0.0931 0.3351; 0.8587 0.1114 0.0850; 0.6031 0.8918 0.8703; 0.6259 0.8837 0.6201; 0.6154 0.8934 0.3730; 0.6381 0.8968 0.1214; 0.6829 0.6606 0.8154; 0.5661 0.6536 0.5694; 0.6834 0.6604 0.3202; 0.5678 0.6586 0.0742; 0.6197 0.3931 0.8754; 0.6334 0.3893 0.6247; 0.6146 0.3912 0.3754; 0.6394 0.3915 0.1239; 0.6849 0.1566 0.8310; 0.5737 0.1487 0.5841; 0.6845 0.1563 0.3283; 0.5795 0.1519 0.0787; 0.3624 0.8589 0.8777; 0.3777 0.8503 0.6261; 0.3660 0.8534 0.3763; 0.3847 0.8548 0.1271; 0.4357 0.5904 0.8239; 0.3176 0.5891 0.5676; 0.4336 0.5888 0.3174; 0.3172 0.5831 0.0666; 0.3710 0.3575 0.8712; 0.3883 0.3520 0.6216; 0.3622 0.3569 0.3713; 0.3945 0.3585 0.1233; 0.4145 0.1055 0.8365; 0.3156 0.0904 0.5812; 0.4283 0.0938 0.3330; 0.3192 0.0963 0.0873; 0.1206 0.8703 0.8804; 0.1269 0.8952 0.6289; 0.1164 0.8934 0.3789; 0.1369 0.8941 0.1271; 0.1844 0.6546 0.8227; 0.0671 0.6589 0.5675; 0.1860 0.6587 0.3221; 0.0744 0.6503 0.0819; 0.1265 0.4012 0.8703; 0.1358 0.3933 0.6223; 0.1118 0.3951 0.3727; 0.1360 0.3584 0.1203; 0.0711 0.1589 0.5770; 0.1753 0.1552 0.3188"}}, "notes_on_the_results": {"doubts": ["In r²SCAN and HSE06 the tetragonal cell has distorted with the cell's own period, and only 67 to 79% of the Hf and Zr that could have eight bonds keep them. That can halve its permittivity. The other methods are in a less distorted form."]}, "run_times": ["one phase's search with PET-MAD, and its r²SCAN+rVV10 relaxations in our DFT code, 6 runs (94 atoms): 1,351 to 8,693 s each on 4 vCPUs (AMD EPYC).", "r²SCAN+rVV10 relaxations and responses to fields and strains, for 3 phases, in our DFT code (94 atoms): 6,263 s on 16 vCPUs (AMD EPYC).", "the phases relaxed again in r²SCAN, in our DFT code, with steps from PET-MAD (94 atoms): 243 s on 8 vCPUs (AMD EPYC).", "r²SCAN relaxations and responses to fields and strains, for 3 phases, in our DFT code (94 atoms): 1,979 s on 16 vCPUs (AMD EPYC).", "the phases relaxed again in PBEsol, in our DFT code, with steps from PET-MAD (94 atoms): 206 s on 8 vCPUs (Intel Xeon).", "PBEsol relaxations and responses to fields and strains, for 3 phases, in our DFT code (94 atoms): 1,588 s on 16 vCPUs (AMD EPYC).", "the phases relaxed again in LDA, in our DFT code, with steps from PET-MAD (94 atoms): 346 s on 8 vCPUs (Intel Xeon).", "LDA relaxations and responses to fields and strains, for 3 phases, in our DFT code (94 atoms): 2,800 s on 16 vCPUs (Intel Xeon).", "HSE06 relaxations and responses to fields and strains, for 3 phases, in our DFT code (94 atoms): 498 s on one H100."]}